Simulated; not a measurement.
{"step": "RuF* → Ru* + F*", "covered_by": "F*, 4 in the cell, or 4.1 a nm²", "face": "CsCl-type RuSi(110)", "about": "Part of a network of reactions for the thermal atomic layer deposition of RuSi on itself. The slab was cut from the crystal at rev-vdW-DF2's lattice (a = 2.931 Å), and is 6.3 Å thick, with its lowest 50% of atoms held and Ru and Si outermost. In rev-vdW-DF2 it had the lowest surface energy of 8 endings of 5 low-index faces that aren't polar, each in its smallest cell, at chemical potentials midway between those of the film's equilibria with its two neighbouring solids. In rev-vdW-DF2's tests of this slab with Cl, CO and an adatom, a finer k-mesh than the energies' moved an energy of adsorption by up to 0.03 eV (1.5%), a wider cell (where the site was the same) by 0.02 eV (1.1%), and more held layers by 0.04 eV (2.2%), where the percentages are of those energies' mean size. The film is taken to be this form of the crystal, though it may grow in another, or be amorphous.", "method": "Plane-wave PAW DFT in our DFT code. rev-vdW-DF2 made the structures and vibrations, from starts that learned potentials proposed, and r²SCAN+rVV10, optB88-vdW and RPBE are single points on those structures. optB88-vdW is close kin to rev-vdW-DF2, so their agreement shows little. RPBE has no dispersion, so it binds large fragments too weakly, to the slab and to each other. A star marks what is adsorbed. Energies are electronic, with no zero-point energy unless they say so. PET-MAD ran with D3 dispersion. The slab is Ru32Si32, with its lowest 32 atoms held, in a cell of 0.97 nm² by 22.5 Å, with a dipole correction. Its k-mesh is 2×2 shifted for structures and 3×3 for energies, which are extrapolated from a Gaussian smearing of 0.2 eV. Each energy had a search for lower electronic states. rev-vdW-DF2's also tested for a magnet, and the other methods have spin only where it found one. In a bond or a structure the slab's atoms are marked (s) and the layer's (l), and z is from the slab's highest atom under the layer alone. Atoms count as bonded within 1.22 times the sum of their covalent radii plus 0.1 Å, and hollows of different stacking aren't told apart. Wavenumbers are with the slab held still, so by the reduced mass the stretch of a bond to one of its atoms is too low, by up to about half where that atom is much the lighter. The layer is held still too, so the stretch of a heavy atom's bond to one of its light atoms can be several times too low. The layer's copies are spectators, and whatever the equation names is added to them. Every structure has that same count, which stay whole on the slab but are arranged anew, and its energy is taken against the layer alone, as its own search arranged it, which needn't be the lowest way. What is added can squeeze the spectators into the rest of a small cell, which can cost more than on a wide face at this coverage. Only a metal atom that is added, bare or in a complex, may bond to spectators, and not if one of its ligands is their like. Any other bond to one counts as another species, and so as another step. Whether such a layer would form, or last at a process's temperature, isn't tested here. Each reactant and product is at its lowest found, in a cell of its own with the whole layer.", "the_layer_alone_in_rev-vdW-DF2": {"copies_by_their_bonds": {"F to 1 Si": 4}}, "search": "The learned potential PET-MAD began 18 scans and 40 guesses with the bonds half made, tried tops in 80 further arrangements of the spectators, and refined the lowest. DFT tried 3 of its lowest paths, and a lower one may exist. Moves between sites, of the spectators too, are taken to be faster than the step.", "known_errors": ["Against 15 barriers of small molecules on Ru, Rh, Ir and NiAl, derived from measurements (three are those of functionals that match molecular beams, one of them RPBE), the mean absolute error was 0.41 eV (46% of the mean size) in rev-vdW-DF2, 0.50 (55%) in r²SCAN+rVV10, 0.35 (39%) in optB88-vdW and 0.16 (18%) in RPBE. On average rev-vdW-DF2 put the 7 from the gas 0.56 eV (77%) too low, the 5 splittings on the surface 0.29 eV (31%) too low and the 3 recombinations 0.28 eV (22%) too high. In rev-vdW-DF2, 29 differences between them of over 0.2 eV (0.87 on average) were 58% off, and 86% had the right sign. So rev-vdW-DF2 missed our pass mark (0.2 eV and 25%, with differences under 50% off and 85% right in sign). RPBE met it. Trends between faces are barely tested. No measured case had a halogen, a precursor or a large ligand, or was on Mo or a silicide.", "In all 26 whole reactions that were checked against tabulated enthalpies (of metal halides, carbonyls and RuO₄), all four methods put the way from the gaseous precursor to the film too far uphill, by a mean 1.6 to 1.9 eV a molecule (47% to 57% of the mean size). Their spread doesn't show this error, and how it's shared among the steps is unknown.", "That check is of clean faces. Among spectators only two values were checked, water's binding among O on Ru and CO's barrier to burning among O on Rh (with 0.44 of a layer, against the measured 0.5), and the mean absolute error was 0.18 eV (20% of the mean size) in rev-vdW-DF2, 0.33 (37%) in r²SCAN+rVV10, 0.18 (21%) in optB88-vdW and 0.27 (30%) in RPBE. These are too few for a pass.", "A lower arrangement may exist. A fragment that is no step's reactant has seldom had such a start.", "Of 161 random states and tops on covered faces, a search twice as long from another seed found one lower by over 0.1 eV for 29 (18%), by 1.12 eV at most, and only a higher one for 25. It found one for 1 of the 2 that had none.", "In 14 random cases with no spin in the narrower cells, VASP's r²SCAN+rVV10 gave the saddles' heights over their two ends within 0.008 eV of this program's on average (1.0% of their mean size), and 0.04 eV at worst."], "outcome": "The top is a saddle that was converged on DFT's forces, with a negative curvature along its mode. DFT relaxations from its two sides gave the structures before and after it. Those could stop at 0.05 eV/Å, so either may be a shelf and no true minimum.", "top_above_the_reactants_eV": {"covered": {"rev-vdW-DF2": 0.9, "r²SCAN+rVV10": 1.03, "optB88-vdW": 0.84, "RPBE": 1.03, "range": "0.19 eV, 20% of their mean size (0.19 eV without RPBE)"}, "clean": {"rev-vdW-DF2": 0.77, "r²SCAN+rVV10": 0.81, "optB88-vdW": 0.7, "RPBE": 0.85}}, "top_above_the_products_eV": {"covered": {"rev-vdW-DF2": 0.69, "r²SCAN+rVV10": 0.63, "optB88-vdW": 0.75, "RPBE": 0.75, "range": "0.12 eV, 17% of their mean size (0.12 eV without RPBE)"}, "clean": {"rev-vdW-DF2": 0.6, "r²SCAN+rVV10": 0.77, "optB88-vdW": 0.68, "RPBE": 0.7}}, "reaction_energy_eV": {"covered": {"rev-vdW-DF2": 0.21, "r²SCAN+rVV10": 0.4, "optB88-vdW": 0.09, "RPBE": 0.28, "range": "0.31 eV, 127% of their mean size (0.31 eV without RPBE)", "signs": "agree"}, "clean": {"rev-vdW-DF2": 0.17, "r²SCAN+rVV10": 0.04, "optB88-vdW": 0.02, "RPBE": 0.15}}, "rise_of_the_top_from_the_clean_face_eV": {"rev-vdW-DF2": 0.04, "r²SCAN+rVV10": 0.01, "optB88-vdW": -0.02, "RPBE": 0.17, "range": "0.19 eV, of values near zero (0.06 eV without RPBE)", "signs": "too near zero to tell"}, "rates": {"about": "By transition-state theory, at kT/h over the highest in free energy of the top and the two sides, with no tunnelling, diffusion or count of equivalent paths. Where two fragments meet, a constant is per site, and is to be multiplied by both coverages. The adsorbate's atoms vibrate harmonically on a rigid slab, with imaginary modes and those under 50 cm⁻¹ raised to that, which understates the entropy of what is loosely bound. They leave out the layer's own vibrations and the entropy of its arrangements.", "°C": [200, 300, 400], "forward": {"rev-vdW-DF2_zero_point_change_to_the_top_eV": -0.01, "rev-vdW-DF2_prefactor_over_the_top_at_300_°C_per_s": "2.1e+12", "log10_rate_constant_per_s": {"rev-vdW-DF2": [2.9, 4.6, 5.7], "r²SCAN+rVV10": [1.5, 3.4, 4.7], "optB88-vdW": [3.5, 5.0, 6.1], "RPBE": [1.5, 3.4, 4.8], "range": [2.0, 1.6, 1.4], "range_without_RPBE": [2.0, 1.6, 1.4]}}, "backward": {"rev-vdW-DF2_zero_point_change_to_the_top_eV": -0.01, "rev-vdW-DF2_prefactor_over_the_top_at_300_°C_per_s": "2.9e+12", "log10_rate_constant_per_s": {"rev-vdW-DF2": [5.2, 6.5, 7.4], "r²SCAN+rVV10": [5.9, 7.1, 7.9], "optB88-vdW": [4.6, 6.0, 7.0], "RPBE": [4.6, 6.0, 7.0], "range": [1.3, 1.1, 0.9], "range_without_RPBE": [1.3, 1.1, 0.9]}}}, "in_rev-vdW-DF2": {"apart": {"RuF*": "Ru to 2 Ru and 2 Si", "Ru*": "Ru to 2 Ru and 2 Si", "F*": "F to 1 Si"}, "along_the_path": {"before": {"eV_against_the_top_on_the_structures_mesh": -0.69, "parting_Ru1–F2_Å": 1.86, "bonded": "Ru to 2 Ru and 2 Si"}, "top": {"eV_against_the_top_on_the_structures_mesh": 0.0, "parting_Ru1–F2_Å": 2.01, "bonded": "Ru to 2 Ru and 2 Si; F to 1 Si"}, "after": {"eV_against_the_top_on_the_structures_mesh": -0.16, "parting_Ru1–F2_Å": 2.73, "bonded": "Ru to 2 Ru and 2 Si; F to 1 Si"}}, "at_the_top": {"bonds_to_the_slab_Å": {"Ru1–Si(s)": [2.29, 2.3], "Ru1–Ru(s)": [2.33, 2.96], "F2–Si(s)": [2.18]}, "own_bonds_Å": {"Ru1–F2": 2.01}, "bader_charge_e": -0.82, "bader_charges_e": {"Ru1": -0.17, "F2": -0.65}, "work_function_eV": {"the_layer_alone": 6.26, "with_it": 6.29}, "wavenumbers_cm-1": "121i 105 147 175 191 471", "to_the_nearest_spectators_Å": ["F2–F(l) 3.88", "Ru1–F(l) 4.06", "Ru1–F(l) 4.12"], "structure_Å": "Ru1 0.00 0.00 0.85; F2 1.53 0.89 1.81; Si(s) -0.48 -1.75 -0.56; Si(s) 1.57 1.18 -0.35; Ru(s) -1.47 1.13 -0.57; Ru(s) 2.09 -1.45 -0.66; F(l) 4.64 -1.42 1.68; F(l) -3.83 0.98 1.78; F(l) -2.14 3.40 1.77"}}, "notes_on_the_results": {"doubts": ["Ru*, with the layer, moves an atom of the slab by about 0.76 Å, so it doesn't simply lie on the face as that was cut.", "The top, with the layer, moves an atom of the slab by about 0.77 Å, so it doesn't simply lie on the face as that was cut."]}, "run_times": ["a search for a fragment's layers with the learned potential PET-MAD (84 atoms): 1,757 s on 16 vCPUs (AMD EPYC).", "anneals by molecular dynamics, and relaxations with a learned potential, and not DFT (68 atoms): 99 s on one shared H100.", "relaxations with a learned potential, and not DFT (68 atoms): 1 s on one shared H100.", "rev-vdW-DF2 relaxation of a slab in our DFT code, 5 runs (68 atoms): 38 to 56 s each on 16 vCPUs (AMD EPYC, Intel Xeon).", "rev-vdW-DF2 single point on a slab in our DFT code, with a search for lower electronic states, 3 runs (68 to 70 atoms): 14 to 496 s each on 16 vCPUs (AMD EPYC, Intel Xeon).", "a search for a fragment's poses with the learned potential PET-MAD (66 atoms): 126 s on 16 vCPUs (Intel Xeon).", "a search for a step's saddles with the learned potential PET-MAD, 2 runs (66 to 70 atoms): 609 to 1,138 s each on 16 vCPUs (AMD EPYC).", "a search for a fragment's poses among spectators with the learned potential PET-MAD (70 atoms): 309 s on 16 vCPUs (AMD EPYC).", "rev-vdW-DF2 search for a saddle and its ends in our DFT code, with the learned potential PET-MAD choosing the steps (70 atoms): 13,361 s on 16 vCPUs (Intel Xeon).", "r²SCAN+rVV10 single point on a slab in our DFT code, with a search for lower electronic states, 2 runs (68 to 70 atoms): 96 to 140 s each on 16 vCPUs (AMD EPYC, Intel Xeon).", "optB88-vdW single point on a slab in our DFT code, with a search for lower electronic states, 2 runs (68 to 70 atoms): 41 to 60 s each on 16 vCPUs (AMD EPYC, Intel Xeon).", "RPBE single point on a slab in our DFT code, with a search for lower electronic states, 2 runs (68 to 70 atoms): 34 to 38 s each on 16 vCPUs (AMD EPYC, Intel Xeon).", "rev-vdW-DF2 force constants of an adsorbate by finite differences in our DFT code (70 atoms): 379 s on 16 vCPUs (Intel Xeon)."]}